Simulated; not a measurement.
{"formula": "Na2B4O7", "space_group": "P-1", "property": "relaxed structure and ground state", "method": {"name": "revPBE", "program": "dft", "in_general": "The crystal is relaxed with density functional theory in a plane-wave PAW code, using revPBE, a GGA functional, with spin. DFT starts from a learned potential's guess (PET-MAD or PET-OMat) where that lies near the starting structure, and from the starting structure too where the guess goes far. A few collinear magnetic orders are tried wherever a moment survives, and the relaxation keeps the starting symmetry unless such an order lowers it. All this is at 0 K, for perfectly ordered crystals, without zero-point energy, spin–orbit coupling, a Hubbard U or long-range dispersion forces."}, "structure": {"cell": {"a": 6.702, "b": 8.906, "c": 10.855, "alpha": 93.77, "beta": 93.97, "gamma": 91.23}, "sites": [["Na", "2i", 0.014, 0.0438, 0.2726], ["Na", "2i", 0.067, 0.5838, 0.6436], ["Na", "2i", 0.3268, 0.1566, 0.4817], ["Na", "2i", 0.3898, 0.3462, 0.8919], ["B", "2i", 0.1015, 0.3054, 0.0783], ["B", "2i", 0.1548, 0.7619, 0.0872], ["B", "2i", 0.1621, 0.7757, 0.4664], ["B", "2i", 0.258, 0.7408, 0.8697], ["B", "2i", 0.3328, 0.564, 0.3529], ["B", "2i", 0.3706, 0.8235, 0.2948], ["B", "2i", 0.4233, 0.3248, 0.2245], ["B", "2i", 0.4552, 0.9391, 0.7747], ["O", "2i", 0.0211, 0.8131, 0.5414], ["O", "2i", 0.0385, 0.7053, 0.8364], ["O", "2i", 0.0476, 0.2724, 0.9513], ["O", "2i", 0.1878, 0.8219, 0.2069], ["O", "2i", 0.1864, 0.6158, 0.4323], ["O", "2i", 0.2918, 0.8984, 0.8361], ["O", "2i", 0.3016, 0.7356, 0.0074], ["O", "2i", 0.297, 0.3466, 0.1072], ["O", "2i", 0.3005, 0.8751, 0.4186], ["O", "2i", 0.3452, 0.4118, 0.3332], ["O", "2i", 0.3706, 0.6335, 0.7968], ["O", "2i", 0.3998, 0.1623, 0.2568], ["O", "2i", 0.4611, 0.0857, 0.7389], ["O", "2i", 0.4486, 0.6672, 0.2991]], "relaxed_in": "revPBE", "starting_structure": "a measured one from the Crystallography Open Database", "before_relaxation": {"space_group": "P-1", "cell": {"a": 6.549, "b": 8.626, "c": 10.491, "alpha": 93.25, "beta": 94.87, "gamma": 90.84}, "sites": [["Na", "2i", 0.0229, 0.0362, 0.2725], ["Na", "2i", 0.0608, 0.5781, 0.6437], ["Na", "2i", 0.3247, 0.1606, 0.4823], ["Na", "2i", 0.3898, 0.367, 0.8875], ["B", "2i", 0.1079, 0.3192, 0.0778], ["B", "2i", 0.1555, 0.7444, 0.0909], ["B", "2i", 0.1715, 0.7778, 0.4741], ["B", "2i", 0.2507, 0.7399, 0.8685], ["B", "2i", 0.3445, 0.556, 0.3666], ["B", "2i", 0.3817, 0.8155, 0.2994], ["B", "2i", 0.4291, 0.3227, 0.2288], ["B", "2i", 0.4489, 0.9466, 0.7797], ["O", "2i", 0.0253, 0.8189, 0.5449], ["O", "2i", 0.0281, 0.7053, 0.8351], ["O", "2i", 0.049, 0.2966, 0.9473], ["O", "2i", 0.1913, 0.8067, 0.2124], ["O", "2i", 0.1965, 0.6127, 0.4443], ["O", "2i", 0.284, 0.9026, 0.8408], ["O", "2i", 0.3016, 0.7226, 0.008], ["O", "2i", 0.3049, 0.3636, 0.1101], ["O", "2i", 0.3144, 0.8756, 0.4243], ["O", "2i", 0.3513, 0.4007, 0.345], ["O", "2i", 0.3607, 0.6348, 0.7879], ["O", "2i", 0.4005, 0.1544, 0.2497], ["O", "2i", 0.4516, 0.096, 0.7425], ["O", "2i", 0.4653, 0.6584, 0.3116]]}}, "values": {"volume_Å3_per_atom": 12.4, "density_g_per_cm3": 2.07, "formation_energy_eV_per_atom": -2.252, "band_gap_eV": 4.73, "least_direct_gap_eV": 4.78, "magnetic_order": "none"}, "measured": ["Measured at 298 K: a = 6.549 Å, b = 8.626 Å, c = 10.491 Å, α = 93.25°, β = 94.87° and γ = 90.84° (Nishiyasu and Kyono, Journal of Mineralogical and Petrological Sciences, 2023; COD 1570775). The relaxed volume is 9.4% larger. In the measured cell, the relaxed fractional coordinates put every atom within 0.22 Å of its measured place. One Na atom's nearest B in the measured crystal lies at 2.86 Å, and in the relaxed one those two lie 3.05 Å apart. Either the calculation or the measurement may be at fault, since published coordinates are often much less sure than the cell."], "notes_on_the_results": {"notes": ["Relaxed Na₂B₄O₇: space group P-1, 52 atoms in the primitive cell, 12.40 Å³ per atom, 2.07 g/cm³", "Neighbours: Na1 has 6 O at 2.35 to 2.91 Å [1 more O at 3.35 Å]. Na2 has 6 O at 2.31 to 2.79 Å. Na3 has 7 O at 2.35 to 3.05 Å [1 more O at 3.51 Å]. Na4 has 6 O (4 at 2.40 to 2.51 and 2 at 2.82 to 2.83 Å). B1, B2, B3, B5 and B8 have 3 O at 1.32 to 1.46 Å. B4, B6 and B7 have 4 O at 1.45 to 1.52 Å. O1 has 1 B at 1.32 Å and 3 Na (2 at 2.35 and 1 at 2.40 Å). O2 has 2 B at 1.37 and 1.51 Å (124° apart) and 2 Na at 2.31 and 2.62 Å. O3, O4, O6, O7 and O8 have 2 B at 1.36 to 1.51 Å (119 to 131° apart) and 1 Na at 2.38 to 2.51 Å. O5 and O12 have 2 B at 1.39 to 1.52 Å (119 to 122° apart) and 2 Na at 2.49 to 2.79 Å. O9 has 2 B at 1.42 and 1.50 Å (115° apart) and 3 Na (1 at 2.55, 1 at 2.68 and 1 at 2.91 Å). O10, O11 and O13 have 2 B at 1.36 to 1.50 Å (118 to 130° apart) and 2 Na at 2.55 to 2.99 Å. O14 has 2 B at 1.38 and 1.50 Å (117° apart) and 2 Na at 2.40 and 3.05 Å. The shortest Na–B distance is 2.75 Å and Na–Na 3.08 Å.", "Formation energy: −2.252 eV per atom, from bcc Na (space group Im-3m), α-rhombohedral B (space group R-3m) and O₂ molecules.", "Magnetism: no moments survive from a start with parallel spins.", "Band gap (revPBE): 4.73 eV, indirect, from the zone-boundary point k = (0, 0.5, −0.5) to Γ. The least direct gap is 4.78 eV, at Γ. Here k is in the reciprocal axes of the conventional cell."]}, "run_times": {"this_calculation": ["The learned potential PET-MAD, first guess at the structure, which DFT may not use (52 atoms): 20 s on 4 vCPUs (Intel Xeon).", "revPBE single point, 2 runs (52 atoms): 30 s (18 k-points, spin-polarised) and 53 s (72 k-points) on 16 vCPUs (Intel Xeon).", "revPBE relaxation (52 atoms, 18 k-points, 11 steps): 18 s on 16 vCPUs (AMD EPYC).", "revPBE single point with band energies, 2 runs (52 atoms, 18 k-points): 10 s (bands at 29 k-points) and 19 s (bands at 95 k-points) on 16 vCPUs (AMD EPYC).", "Together these used 36 vCPU-minutes."]}}